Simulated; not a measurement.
{"formula": "CdSe", "space_group": "P6_3mc", "property": "the band gap as a Kohn–Sham gap plus an explicit derivative discontinuity", "method": {"name": "the GLLB-SC potential, starting from the crystal as relaxed in r²SCAN+rVV10", "program": "GPAW 26.7.0", "run_in": "GLLB-SC", "in_general": "Kuisma and colleagues' potential (2010) models exact exchange, and jumps when an electron is added. It runs self-consistently on the ground state's structure, in any antiferromagnetic order, without spin–orbit coupling. Against measured gaps (Tran and Blaha's list, 2017), at measured cells, ours err by 0.35 eV without bias for 29 common s–p semiconductors. They average 0.8 eV too high for 19 wide-gap insulators, and 0.9 too low for four copper(I) compounds. GPAW gives the levels and the discontinuity, and our own scripts find the band edges. Any check in JDFTx uses pseudopotentials from an atomic solver of our own, since it can't read GPAW's files."}, "structure": {"cell": {"a": 4.317, "c": 7.041}, "sites": [["Cd", "2b", "1/3", "2/3", 0], ["Se", "2b", "1/3", "2/3", 0.3759]], "relaxed_in": "r²SCAN+rVV10", "starting_structure": "a measured one from the Crystallography Open Database"}, "values": {"band_gap_in_GLLB-SC_in_eV": 1.51, "excess_of_the_least_direct_gap_over_the_band_gap_in_GLLB-SC_in_eV": 0}, "notes_on_the_results": {"notes": ["Band gap in GLLB-SC, by GPAW, on the structure that r²SCAN+rVV10 gave: 1.51 eV, direct, at Γ.", "The Kohn–Sham levels lie 1.05 eV apart, and the derivative discontinuity raises the empty ones by 0.46 eV.", "Band gap in r²SCAN+rVV10 itself, by our DFT code in the ground state: 1.09 eV, direct, at Γ."]}, "run_times": {"this_calculation": ["GPAW, GLLB-SC ground state and band-edge search (4 atoms, 108 k-points): 21 s on 16 vCPUs (AMD EPYC)."]}}